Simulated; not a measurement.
{"formula": "BaCu3Zn9", "space_group": "C2/m", "property": "plasma frequency and Fermi velocity", "method": {"name": "r²SCAN", "program": "The DFT code and BoltzTraP2 26.3.1", "known_error": "In our tests on 28 metals, its plasma frequencies missed the measured ones by 13% in the median and were mostly too high, most of all in the magnets Fe and FeSn, at 1.7 and 2.6 times the measured."}, "notes": ["BoltzTraP2 interpolated the bands from 17024 irreducible k-points. The sums over the Fermi surface are at 300 K, without spin–orbit coupling. The plasma frequency is Drude's, unscreened. All electrons are taken to have one mean free path λ, which isn't calculated. Correlations that make electrons heavier are left out."], "structure": {"cell": {"a": 4.919, "b": 13.086, "c": 6.752, "beta": 108.32}, "sites": [["Ba", "2a", 0, 0, 0], ["Cu", "2c", 0, 0, 0.5], ["Cu", "4e", 0.25, 0.25, 0], ["Zn", "2d", 0, 0.5, 0.5], ["Zn", "8j", 0.1083, 0.3747, 0.2396], ["Zn", "8j", 0.1502, 0.1793, 0.3528]], "relaxed_in": "r²SCAN", "starting_structure": "a calculated one from the Alexandria database"}, "values": {"plasma_frequency_eV": 5.0, "rms_fermi_velocity_1e5_m_per_s": 6.27, "resistivity_times_mean_free_path_1e-16_ohm_m2": 13.4, "lowest_plasma_frequency_eV": 4.65, "highest_plasma_frequency_eV": 5.59, "resistivity_times_mean_free_path_along_best_axis_1e-16_ohm_m2": 11.5, "resistivity_times_mean_free_path_along_worst_axis_1e-16_ohm_m2": 14.8}, "ground_state": {"method": "r²SCAN", "program": "dft", "energy_above_hull_meV_per_atom": 99, "magnetic_order": "none"}, "notes_on_the_results": {"notes": ["The plasma frequency is 5.59 eV at 4° from a, 4.70 along b and 4.65 at 4° from the normal to the ab plane, with a root mean square of 5.00. On their own k-mesh, these sums have 0.39 states per eV and atom at the Fermi level.", "The resistivity times λ is 11.5 × 10⁻¹⁶ Ω m² at 4° from a, 14.4 along b and 14.8 at 4° from the normal to the ab plane, with a harmonic mean of 13.4."]}, "run_times": {"this_property": ["r²SCAN single point with band energies, 27 runs (13 atoms, 240 k-points): from 12 s (bands at 114 k-points) to 2.1 min (bands at 1,419 k-points) on 16 vCPUs, summing to 23 min.", "BoltzTraP2, band interpolation and Boltzmann transport, 4 runs (13 atoms): from 7 s (6 bands, 114 irreducible k-points) to 23 s (7 bands, 2,051 irreducible k-points) on 4 vCPUs (Intel Xeon), summing to 54 s.", "BoltzTraP2, band interpolation and Boltzmann transport, 2 runs (13 atoms, 7 bands): 1.9 min (5,990 irreducible k-points) and 13 min (17,024 irreducible k-points) on 32 vCPUs (AMD EPYC).", "Together these used 14 vCPU-hours."]}}